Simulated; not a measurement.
{"formula": "Lu(SeO3)Cl", "space_group": "Pnma", "property": "elastic stiffness", "method": {"name": "r²SCAN, from the stresses under strains of about 1% with the atoms relaxed, at 0 K", "program": "dft", "known_error": "In our tests of r²SCAN on semiconductors and insulators without moments, the bulk modulus was typically 6% from the measured one (167 crystals), and the shear modulus 4%, mostly too high (57)."}, "notes": ["The constants are the independent ones, in Voigt's notation, with x along a and y in the plane of a and b.", "The first three moduli are a polycrystal's, as Hill's means of Reuss's and Voigt's bounds, and they give the sound speeds and the Debye temperature. The hydrostatic bulk modulus is a single crystal's, in the limit of zero pressure. The minimum conductivity is Cahill's estimate of what vibrations alone would carry in the same solid fully disordered, at high temperature, and isn't the crystal's.", "An elastically stable crystal can still have unstable vibrations.", "The remaining notes are on the crystal's structure and ground state.", "The gap in r²SCAN is typically 20 to 30% too narrow, by our tests."], "caution": "Some of these results are doubtful; see the notes after them.", "structure": {"cell": {"a": 7.217, "b": 6.826, "c": 8.655}, "sites": [["Lu", "4c", 0.1006, 0.25, 0.0395], ["Se", "4c", 0.2103, 0.25, 0.6345], ["Cl", "4c", 0.4314, 0.25, 0.1863], ["O", "4c", 0.2514, 0.25, 0.8247], ["O", "8d", 0.139, 0.5716, 0.0696]], "relaxed_in": "r²SCAN", "starting_structure": "a calculated one from the Materials Project"}, "values": {"bulk_modulus_GPa": 47.6, "shear_modulus_GPa": 25.2, "young_modulus_GPa": 64.2, "poisson_ratio": 0.28, "elastically_stable": true, "elastic_constants_GPa": {"C11": 42.7, "C12": 13.9, "C13": 40.4, "C22": 177, "C23": 28.6, "C33": 127, "C44": 24.6, "C55": 42.7, "C66": 7.6}, "density_g_per_cm3": 5.26, "hydrostatic_bulk_modulus_GPa": 38.4, "bulk_modulus_bounds_GPa": [38.4, 56.9], "shear_modulus_bounds_GPa": [17.8, 32.5], "universal_anisotropy_index": 4.6, "bulk_over_shear_modulus": 1.89, "young_moduli_along_x_y_z_GPa": [29.7, 170, 87.0], "linear_compressibilities_along_x_y_z_per_TPa": [22.2, 3.92, -0.08], "longitudinal_sound_speed_km_per_s": 3.93, "transverse_sound_speed_km_per_s": 2.19, "mean_sound_speed_km_per_s": 2.44, "debye_temperature_K": 278, "minimum_lattice_thermal_conductivity_W_per_m_K": 0.68}, "ground_state": {"method": "r²SCAN", "program": "dft", "energy_above_hull_meV_per_atom": 0, "magnetic_order": "none"}, "notes_on_the_results": {"notes": ["The crystal is so anisotropic that its polycrystal's moduli are only a rough guide."]}, "run_times": {"this_property": ["r²SCAN relaxation in a fixed cell for the elastic constants, 2 runs (24 atoms, 48 k-points, 6 steps): 18 to 35 s each on 16 vCPUs.", "r²SCAN relaxation in a fixed cell for the elastic constants, 3 runs (24 atoms, 48 k-points): from 3 s (3 steps) to 4 s (6 steps) on one H100 GPU, summing to 11 s.", "r²SCAN relaxation in a fixed cell for the elastic constants, 2 runs (24 atoms, 48 k-points, 6 steps): 1.9 to 2.8 min each on 4 vCPUs (Intel Xeon).", "Together these used 33 vCPU-minutes and 11 s of an H100."]}}